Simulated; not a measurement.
{"formula": "Rb3TlTe2", "space_group": "Ibam", "property": "Bader charges", "method": {"name": "r²SCAN+rVV10, with Bader's analysis of the density", "program": "our DFT code", "known_error": "In our tests on over 100 crystals, our DFT code's and VASP's mean charges of an element differed by 0.01 e in the median, and by about 0.3 e at most, in perchlorates, where our DFT code's match a calculation with all the electrons."}, "notes": ["Sites are numbered by element in the order of the structure's list, and are given only where an element's atoms differ by 0.05 e or more.", "A Bader charge is not an oxidation state: in a salt it's usually smaller, and in an alloy it also counts how the atoms share the space.", "Our own script averages the atoms' charges, and gives any maximum of the density on a bond between two like atoms of a non-metal or metalloid to those atoms.", "The values leave out spin–orbit coupling.", "The remaining notes are on the crystal's structure and ground state.", "The gap in r²SCAN+rVV10 is typically 20 to 30% too narrow, by our tests."], "values": {"mean_charges_e": {"Rb": 0.76, "Tl": 0.28, "Te": -1.28}, "charges_of_unlike_sites_e": {"Rb1": 0.73, "Rb2": 0.78}, "mean_basin_volumes_Å3": {"Rb": 32.1, "Tl": 36.2, "Te": 61.5}}, "structure": {"cell": {"a": 7.532, "b": 18.305, "c": 7.485}, "sites": [["Rb", "4a", 0, 0, 0.25], ["Rb", "8j", 0.24, 0.3224, 0], ["Tl", "4b", 0.5, 0, 0.25], ["Te", "8j", 0.2391, 0.6242, 0]], "relaxed_in": "r²SCAN+rVV10", "starting_structure": "a calculated one from the Alexandria database"}, "ground_state": {"method": "r²SCAN+rVV10", "program": "our DFT code", "energy_above_hull_meV_per_atom": 38, "magnetic_order": "none"}, "run_times": {"this_property": ["Our DFT code, r²SCAN+rVV10 single point with Bader charges (12 atoms, 75 k-points): 63 s on 4 vCPUs (Intel Xeon)."]}}